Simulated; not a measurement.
{"formula": "TaOsTe4", "space_group": "Pmn2_1", "property": "band gap", "method": {"name": "HSE06, without phonons or spin–orbit coupling, but for the values that name the coupling", "program": "dft", "known_error": "In our tests HSE06 closed several narrow gaps, of up to 0.3 eV, and an optical one of 0.75 eV. A zero can also be false where the real crystal has a lower symmetry."}, "notes": ["The calculation keeps the crystal's symmetry, so it could miss a gap that needs orbitals or charges to order, or atoms to pair."], "values": {"band_gap_eV": 0.0, "band_gap_with_spin_orbit_eV": 0.0}, "structure": {"cell": {"a": 3.766, "b": 12.397, "c": 13.428}, "sites": [["Os", "2a", 0, 0.0362, 0], ["Os", "2a", 0, 0.2709, 0.4857], ["Ta", "2a", 0, 0.5514, 0.0034], ["Ta", "2a", 0, 0.784, 0.4863], ["Te", "2a", 0, 0.0727, 0.3944], ["Te", "2a", 0, 0.1689, 0.8427], ["Te", "2a", 0, 0.3397, 0.1014], ["Te", "2a", 0, 0.4004, 0.6468], ["Te", "2a", 0, 0.5727, 0.3918], ["Te", "2a", 0, 0.6889, 0.8487], ["Te", "2a", 0, 0.8382, 0.0898], ["Te", "2a", 0, 0.9253, 0.6369]], "relaxed_in": "r²SCAN+rVV10", "starting_structure": "a calculated one from the Materials Project"}, "ground_state": {"method": "r²SCAN+rVV10", "program": "dft", "energy_above_hull_meV_per_atom": 7, "band_gap_eV": 0.0, "band_gap_with_spin_orbit_eV": 0.0, "magnetic_order": "none"}, "notes_on_the_results": {"notes": ["When HSE06 is made self-consistent with spin–orbit coupling, there is still no gap."]}, "run_times": {"this_property": ["HSE06 single point with band energies (24 atoms, 24 k-points, bands at 9 k-points): 99 s on 32 vCPUs (AMD EPYC).", "HSE06 single point (24 atoms, 24 k-points): 53 s on 32 vCPUs (AMD EPYC).", "r²SCAN+SOC single point with band energies (24 atoms, 60 k-points, with a search for the band edges over many further k-points): 91 s on 16 vCPUs (AMD EPYC).", "HSE06+SOC single point with band energies (24 atoms, 24 k-points, bands at 5 k-points): 19 min on 16 vCPUs (AMD EPYC).", "r²SCAN single point, 2 runs (24 atoms): 22 s (20 k-points) and 28 s (162 k-points) on 16 vCPUs (AMD EPYC).", "r²SCAN single point with band energies (24 atoms, 108 k-points, bands at 92 k-points): 83 s on 16 vCPUs (AMD EPYC).", "Together these used 7.4 vCPU-hours."]}}